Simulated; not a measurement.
{"formula": "SrCoGe2", "space_group": "R-3m", "property": "orbital make-up of the electronic states", "method": {"name": "r²SCAN, with Löwdin's projections of the states", "program": "our DFT code", "known_error": "In our tests on 61 crystals, our DFT code and VASP agreed within 0.05 eV on a centre and 1 point on a share nine times in ten, but another choice of orbitals often changes a share by 10 to 60% of itself, and typically moves a centre by 0.1 eV, or by 0.3 for an early metal's d and 0.7 for a metal's p."}, "notes": ["Our DFT code projects the states on free atoms' orbitals, made orthogonal by Löwdin's method, and our own script averages over energy, so counts and shares are approximate.", "A shell's centre is the mean energy of the middle 80% of its filled states, over all its element's atoms, and its marks are the means around their 10% and 90% points. Its count includes its share of the bonds, so a formally empty shell has one too.", "Energies are from the Fermi level, and states are counted down to −12 eV, or −17 for Ge 4s and Ge 4p. A shell may have gaps between its marks, so its centre is a mean and needn't be a level. Weight in a distant band can pull a mark far out, and the centre too.", "Densities of states are of both spins, and are converged to about 5%, except beside narrow peaks and in dips. Those at the Fermi level are averaged over about 0.1 eV, so beside a steep edge they take in its tail.", "The rest of the states lies in shells that aren't named, such as most elements' outer s, or in no orbital, as between the atoms. Most metals' empty p shells aren't projected on, so their neighbours' counts and shares take in part of that weight.", "The empty d shell of Sr is projected on for the shares, and not for the counts.", "The d shell of Sr is wide enough to take in part of the neighbours' states, so its weight at the Fermi level can be too high.", "The remaining notes are on the crystal's structure and ground state.", "r²SCAN puts the magnetic metals Cr, Fe and Co too low in energy beside many of their compounds, so one that has been made can seem unstable, most of all where that element is among its competing phases.", "r²SCAN can give a metal moments that are too large, or that the real one lacks, and can choose the wrong order."], "caution": "The crystal's structure or ground state is in some doubt; see the notes after the results.", "values": {"filled_shells": {"Co 3d": {"electrons_per_atom": 8.0, "centre_eV": -1.73, "lower_mark_eV": -3.5, "upper_mark_eV": -0.7}, "Ge 4s": {"electrons_per_atom": 1.5, "centre_eV": -8.69, "lower_mark_eV": -11.3, "upper_mark_eV": -4.0}, "Ge 4p": {"electrons_per_atom": 3.1, "centre_eV": -3.13, "lower_mark_eV": -7.2, "upper_mark_eV": -0.8}}, "states_at_the_fermi_level_per_eV_per_atom": 0.56, "mean_states_per_eV_per_atom_in_ranges_from_the_fermi_level": {"−1.5 to 0 eV": 0.92, "−0.3 to 0 eV": 0.46, "0 to 0.3 eV": 0.62, "0 to 1.5 eV": 0.41}, "shares_at_the_fermi_level_percent": {"Co 3d": 47, "Ge 4p": 27, "Sr 4d": 20, "Ge 4s": 1, "the rest": 4}, "states_at_the_fermi_level_per_eV_per_atom_of_its_element": {"Sr 4d": 0.45, "Co 3d": 1.07, "Ge 4s": 0.014, "Ge 4p": 0.31}}, "structure": {"cell": {"a": 4.043, "c": 17.053}, "sites": [["Sr", "3a", 0, 0, 0], ["Co", "3b", 0, 0, 0.5], ["Ge", "6c", 0, 0, 0.2082]], "relaxed_in": "r²SCAN", "starting_structure": "a calculated one from the Alexandria database"}, "ground_state": {"method": "r²SCAN", "program": "our DFT code", "energy_above_hull_meV_per_atom": 86, "magnetic_order": "ferromagnetic"}, "notes_on_the_results": {"notes": ["Within 1.5 eV of the Fermi level the density of states, per eV and atom and averaged over about 0.1 eV, is highest (2.04) at −0.80 eV. It stays above half of that from −1.23 to −0.68 eV. Within 1.5 eV of the Fermi level it is lowest (0.28) at +1.00 eV.", "The remaining notes are on the crystal's structure and ground state.", "Another structure of this formula, one built by analogy with a form of SrNiGe₂, in space group Cmcm, lies 23 meV per atom below the crystal."]}, "run_times": {"this_property": ["Our DFT code, r²SCAN single point with density of states, 2 runs (4 atoms, 10×10×10 k-mesh, 19×19×19 k-mesh for the density of states, spin-polarised): 47 to 59 s each on 16 vCPUs (Intel Xeon).", "Of these, the runs added for the analysis of the shells (methods run: r²SCAN) used 16 vCPU-minutes.", "Of these, the runs added for the analysis of the Fermi level (methods run: r²SCAN) used 13 vCPU-minutes.", "A calculation may also rest on runs that weren't added for it."]}}